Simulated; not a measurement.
{"formula": "Cr2GaC", "space_group": "R-3m", "property": "altermagnetism and spin splitting", "method": {"name": "r²SCAN", "program": "dft", "known_error": "Its classing of a given order agreed with a second analysis for all 137 antiferromagnets in our tests, so it is as sure as the calculated order and structure."}, "notes": ["In the calculated order, spins are opposed in all of the Cr–Cr pairs at 2.70 Å and in none at 2.96 Å. The real crystal's pattern can be another.", "The remaining notes are on the crystal's structure and ground state.", "r²SCAN puts the magnetic metals Cr, Fe and Co too low in energy beside many of their compounds, so one that has been made can seem unstable, most of all where that element is among its competing phases.", "r²SCAN can give a metal moments that are too large, or that the real one lacks, and can choose the wrong order."], "caution": "The crystal's structure or ground state is in some doubt; see the notes after the results.", "values": {"is_altermagnet": false, "largest_spin_moment_within_a_sphere_μB": 1.88}, "structure": {"cell": {"a": 2.957, "c": 18.862}, "sites": [["Cr", "6c", 0, 0, 0.2223], ["Ga", "3a", 0, 0, 0], ["C", "3b", 0, 0, 0.5]], "relaxed_in": "r²SCAN", "starting_structure": "a calculated one from the Alexandria database"}, "ground_state": {"method": "r²SCAN", "program": "dft", "energy_above_hull_meV_per_atom": 21, "magnetic_order": "antiferromagnetic"}, "notes_on_the_results": {"notes": ["It isn't an altermagnet, since a translation takes one spin's atoms to the other's, which makes the two spins' bands the same at every k-point. None of the orders that were searched is one.", "The remaining notes are on the crystal's structure and ground state.", "The crystal lies 21 meV per atom above another structure of this formula, one from the Materials Project in space group P6_3/mmc."]}}